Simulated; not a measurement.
{"formula": "TaP", "space_group": "I4_1md", "property": "relaxed structure and formation energy", "method": {"name": "r²SCAN", "program": "dft", "known_error": "On compounds other than oxides and halides in our tests, it missed measured formation enthalpies by 0.06 eV per atom and volumes by 1.6% on average. Its competing phases and elements may have used any of our builds. Put on one zero, their energies agreed within 0.13 meV per atom in nine of ten, but about one magnetic run in fifty ended in another state."}, "notes": ["A learned potential took the relaxation's first steps, and DFT finished it. No distortion of lower symmetry was looked for, except any that an order of spins or orbitals brings, so the crystal may be unstable against one.", "The values with spin–orbit coupling rest on a further run, with no atom moved. All the others leave it out.", "The hull is built from a list of measured and predicted phases of these elements, in the same method. Most of those were relaxed by a learned potential and then loosely by DFT, which in a few left the potential's cell as it was.", "In our tests the cohesive energies of 22 transition metals missed by 0.4 eV per atom on average, and a compound carries its elements' errors in proportion.", "The formation energy is relative to bcc Ta and black P (measured enthalpies usually start from red P or else from white P, which lies higher)."], "caution": "Some of these results are doubtful; see the notes after them.", "values": {"formation_energy_eV_per_atom": -1.028, "energy_above_hull_meV_per_atom": 0, "cohesive_energy_eV_per_atom": 6.7, "band_gap_eV": 0.0, "states_at_fermi_level_per_eV_per_atom": 0.04, "unenhanced_sommerfeld_coefficient_mJ_per_K2_per_mol_of_atoms": 0.09, "density_g_per_cm3": 11.19, "volume_Å3_per_atom": 15.73, "magnetic_order": "none", "formation_energy_with_spin_orbit_eV_per_atom": -1.027, "band_gap_with_spin_orbit_eV": 0.0, "states_at_fermi_level_with_spin_orbit_per_eV_per_atom": 0.04, "dimensions_of_bonding": 3, "is_polar": true, "nearest_neighbours_Å": {"Ta–P": 2.52}, "neighbours": {"Ta": "6 P (2 at 2.52 and 4 at 2.53 Å) and 8 Ta (4 at 3.30 and 4 at 3.32 Å) [TaP₆ trigonal prism]", "P": "6 Ta (2 at 2.52 and 4 at 2.53 Å)"}, "lowest_mixture_of_other_formulas": [{"formula": "Ta4P3", "space_group": "Cmcm", "share_of_atoms": 0.7, "formation_energy_eV_per_atom": -0.875, "structure_is_by_analogy": true}, {"formula": "TaP2", "space_group": "C2/m", "share_of_atoms": 0.3, "formation_energy_eV_per_atom": -0.754, "structure_is_by_analogy": true}], "energy_above_that_mixture_meV_per_atom": -189}, "measured": ["The measured topological class is that of a semimetal whose bands touch, a Weyl semimetal, at 10 K, by angle-resolved photoemission, on a single crystal (Xu et al., Nature Communications, 2016).", "The measured bulk modulus is 225 GPa, by x-ray diffraction under pressure (Gupta et al., arXiv:1709.09368, 2017).", "The measured highest Raman-active phonon that isn't an LO mode is 411 cm⁻¹, at room temperature, by Raman scattering, on a single crystal (Gupta et al., arXiv:1709.09368, 2017).", "The measured resistivity is 77.98 μΩ cm, in the basal plane, at 300 K, by electrical transport measurements, on a single crystal (Du et al., arXiv:1507.05246, 2015).", "The measured asymmetry of the field gradient of its Ta atoms is 0.423, at 4.2 K, by nuclear quadrupole resonance, on a powder (Yasuoka et al., arXiv:1611.07311, 2016).", "Measured: band gap 0 eV (metallic, no gap).", "Measured: density 11.15 g/cm³ (tetragonal, theoretical density).", "Measured: density 11.1 g/cm³.", "Measured: density 10.9 g/cm³ (NbAs type)."], "structure": {"cell": {"a": 3.324, "c": 11.391}, "sites": [["Ta", "4a", 0, 0, 0], ["P", "4a", 0, 0, 0.4168]], "relaxed_in": "r²SCAN", "before_relaxation": {"source": "a calculated one from the Materials Project", "space_group": "I4_1md", "cell": {"a": 3.325, "c": 11.401}, "sites": [["Ta", "4a", 0, 0, 0], ["P", "4a", 0, 0, 0.4168]]}}, "notes_on_the_results": {"notes": ["The states at the Fermi level are averaged over about 0.1 eV. Its bands overlap so little that this average may be what gives it most of them, so they and the Sommerfeld coefficient are only rough.", "Through its 6 P, Ta shares faces with 2 Ta, edges with 6 Ta, and corners with 12 Ta (Ta–P–Ta 135 to 136°).", "Another structure of this formula, one from the Materials Project in space group P-6m2, lies 5 meV per atom above the crystal, which counts as a tie, and has nearly the same volume.", "The relaxed crystal is itself among the listed phases, one from the Materials Project, and the Materials Project or the COD lists a sample in its space group.", "No lower state came from starting with parallel spins.", "It has no gap, as the valence and conduction bands overlap, by at least 0.17 eV.", "With spin–orbit coupling it has no gap, as the valence and conduction bands overlap by at least 0.07 eV. Without it there is none, as they overlap by at least 0.17 eV. The two overlaps come from different k-points, so a change in them needn't all be the coupling's.", "Its bands, in r²SCAN, touch or overlap only slightly, and that functional can close a real gap."]}, "run_times": {"relaxation_and_ground_state": ["r²SCAN single point, 5 runs (4 atoms): from 5 s (576 k-points) to 6 s (512 k-points, spin-polarised, light settings) on 4 vCPUs (Intel Xeon), summing to 28 s.", "r²SCAN relaxation, 2 runs (4 atoms): 8 s (288 k-points, 5 steps) and 26 s (3,200 k-points, 6 steps) on 4 vCPUs (Intel Xeon).", "r²SCAN single point with band energies, 4 runs (4 atoms, 800 k-points): from 7 s (bands at 18 k-points) to 16 s (bands at 990 k-points) on 4 vCPUs (Intel Xeon), summing to 45 s.", "r²SCAN single point with density of states (4 atoms, 3,087 k-points): 14 s on 4 vCPUs (Intel Xeon 6975P-C).", "r²SCAN+SOC single point with density of states (4 atoms, 3,087 k-points): 11 s on 16 vCPUs (AMD EPYC).", "r²SCAN+SOC single point with band energies (4 atoms, 3,087 k-points, bands at 9 k-points): 35 s on 4 vCPUs (Intel Xeon 6975P-C).", "Together these used 13 vCPU-minutes."]}}